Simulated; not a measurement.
{"formula": "BaAg2SnS4", "space_group": "I222", "property": "infrared spectrum", "method": {"name": "r²SCAN, from the harmonic vibrations at Γ and the Born charges", "program": "dft", "known_error": "In our tests of r²SCAN on 200 measured infrared and Raman lines of 41 crystals, half of the frequencies were within 1.6% and nine in ten within 7%, soft ones worst, but no intensity was compared with a measurement."}, "notes": ["By symmetry, the optical modes are 4A, seen in Raman spectra alone; and 5B1 + 6B2 + 6B3, seen in both Raman and infrared spectra.", "Only a few kinds of bond are examined in naming a mode's motion, so it may also stretch others.", "The lines are at their harmonic, transverse frequencies. Stability away from Γ wasn't calculated. Intensities are areas, averaged over directions and for a mole of the formula as it's written. A relative one has the largest as 100, and is null where symmetry forbids the line. Brackets give the direction of the field that is absorbed. Only the main shares of the kinetic energy are given.", "The values leave out spin–orbit coupling.", "The remaining notes are on the crystal's structure and ground state.", "r²SCAN puts Cu's and Ag's filled d levels too high, so such a compound's gap is typically 0.6 to 1.1 eV too narrow, and can close."], "caution": "Some of these results are doubtful; see the notes after them.", "structure": {"cell": {"a": 6.862, "b": 7.232, "c": 8.188}, "sites": [["Ag", "4i", 0, 0, 0.3134], ["Ba", "2b", 0.5, 0, 0], ["Sn", "2d", 0, 0.5, 0], ["S", "8k", 0.2031, 0.3088, 0.1701]], "relaxed_in": "r²SCAN", "starting_structure": "a measured one from the Crystallography Open Database"}, "values": {"infrared_active_lines": 17, "strongest_line_cm-1": 176, "its_intensity_km_per_mol": 315, "total_intensity_km_per_mol": 1945, "highest_polar_longitudinal_frequency_cm-1": 368, "lines": [{"frequency_cm-1": 46, "symmetry": "B3 (∥ a)", "relative_intensity": 0, "raman_active": true, "kinetic_energy": "Ag 75%, Ba 21%"}, {"frequency_cm-1": 53, "symmetry": "B2 (∥ b)", "relative_intensity": 5, "raman_active": true, "kinetic_energy": "Ag 66%"}, {"frequency_cm-1": 54, "symmetry": "B1 (∥ c)", "relative_intensity": 0, "raman_active": true, "kinetic_energy": "Ag 62%, Ba 25%"}, {"frequency_cm-1": 57, "symmetry": "B3 (∥ a)", "relative_intensity": 7, "raman_active": true, "kinetic_energy": "Ba 44%, Ag 34%"}, {"frequency_cm-1": 59, "symmetry": "A", "relative_intensity": null, "raman_active": true, "kinetic_energy": "Ag 100%"}, {"frequency_cm-1": 68, "symmetry": "B2 (∥ b)", "relative_intensity": 27, "raman_active": true, "kinetic_energy": "Ba 45%, Ag 28%, S 19%"}, {"frequency_cm-1": 86, "symmetry": "B2 (∥ b)", "relative_intensity": 0, "raman_active": true, "kinetic_energy": "Ag 44%, Sn 32%"}, {"frequency_cm-1": 99, "symmetry": "B1 (∥ c)", "relative_intensity": 18, "raman_active": true, "kinetic_energy": "Ba 48%, Sn 36%"}, {"frequency_cm-1": 117, "symmetry": "B3 (∥ a)", "relative_intensity": 1, "raman_active": true, "kinetic_energy": "Sn 45%, Ag 25%, S 24%"}, {"frequency_cm-1": 142, "symmetry": "B3 (∥ a)", "relative_intensity": 42, "raman_active": true, "kinetic_energy": "S 82%"}, {"frequency_cm-1": 146, "symmetry": "B2 (∥ b)", "relative_intensity": 33, "raman_active": true, "kinetic_energy": "S 88%"}, {"frequency_cm-1": 161, "symmetry": "A", "relative_intensity": null, "raman_active": true, "kinetic_energy": "S 100%"}, {"frequency_cm-1": 176, "symmetry": "B1 (∥ c)", "relative_intensity": 100, "raman_active": true, "kinetic_energy": "S 77%, Sn 19%"}, {"frequency_cm-1": 213, "symmetry": "A", "relative_intensity": null, "raman_active": true, "kinetic_energy": "S 100%", "motion": "stretches Ag–S"}, {"frequency_cm-1": 232, "symmetry": "B1 (∥ c)", "relative_intensity": 8, "raman_active": true, "kinetic_energy": "S 99%", "motion": "stretches Ag–S"}, {"frequency_cm-1": 255, "symmetry": "B2 (∥ b)", "relative_intensity": 81, "raman_active": true, "kinetic_energy": "S 67%, Ag 25%", "motion": "stretches Ag–S"}, {"frequency_cm-1": 257, "symmetry": "B3 (∥ a)", "relative_intensity": 77, "raman_active": true, "kinetic_energy": "S 73%, Ag 26%", "motion": "stretches Ag–S"}, {"frequency_cm-1": 330, "symmetry": "A", "relative_intensity": null, "raman_active": true, "kinetic_energy": "S 100%", "motion": "stretches Sn–S"}, {"frequency_cm-1": 343, "symmetry": "B1 (∥ c)", "relative_intensity": 60, "raman_active": true, "kinetic_energy": "S 81%, Sn 19%", "motion": "stretches Sn–S"}, {"frequency_cm-1": 346, "symmetry": "B2 (∥ b)", "relative_intensity": 63, "raman_active": true, "kinetic_energy": "S 81%, Sn 18%", "motion": "stretches Sn–S"}, {"frequency_cm-1": 348, "symmetry": "B3 (∥ a)", "relative_intensity": 96, "raman_active": true, "kinetic_energy": "S 82%, Sn 18%", "motion": "stretches Sn–S"}]}, "ground_state": {"method": "r²SCAN", "program": "dft", "energy_above_hull_meV_per_atom": 0, "magnetic_order": "none"}, "notes_on_the_results": {"notes": ["The second strongest line, at 348 cm⁻¹, is 96% as strong as the strongest, so a small error could make them change places.", "The Born charges, as means over directions and each element's atoms, are 0.98 for Ag, 2.82 for Ba, 3.09 for Sn and −1.97 for S. A line's dipole needn't follow from the mean Born charges, since their principal values run from 0.56 to 1.33 for Ag and from −2.51 to −1.51 for S."]}, "run_times": {"this_property": ["r²SCAN DFPT Γ-point phonons, permittivity and Born charges with their ground state (8 atoms, 5×5×5 k-mesh, further k-points of its own for the field's response): 50 s on 16 vCPUs (AMD EPYC)."]}}